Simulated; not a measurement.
{"material": "amorphous SiO₂/largely crystalline HfO₂ with an oxide layer of 50% Li and 50% U", "family": "dipole layers between amorphous silica and largely crystalline hafnia", "design": {"dopant": "Li", "codopant": "U", "share": 50}, "added_cations_1e14_per_cm2": {"Li": 3.63, "U": 3.63}, "method": "Learned potentials made this structure. NEP89 quenched the two films, and PET-MAD relaxed them, and then, with every mass set to 25 u, melted the middle of the stack at 5000 K, held it at 3200 K for 4.5 ps, cooled it to 1400 K in 9 ps and then to 100 K, and relaxed it. r²SCAN at 500 eV (PAW, Γ point, dipole correction) then relaxed it for up to 12 steps, towards 0.12 eV/Å. Atoms tagged 0 stayed where the potentials put them, and those tagged 2 moved as one body. The undoped stacks' and crystalline oxides' values were calculated beforehand in the DFT code, with the same PAW files. A threshold shift is the vacuum step of a blank, which is the same stack with a layer of HfO₂, less this stack's.", "check_against_measurements": "This method missed its check: for six elements, differences between mean shifts were 0.32 V off, where 0.25 was allowed and predicting no change gives 0.44. That supports a large change's direction, and not its size. The other quantities are unchecked. No measured shift was compared for Li. No measured shift was compared for U.", "limits": "There is no silicon channel, gate metal or fixed charge, and the layer was put at the interface by hand. The potentials have no explicit long-range electrostatics. PET-MAD's energies favour large dipoles more than r²SCAN's do, so it probably exaggerates differences between layers. The slab's free faces can set its gap. The melt's height is fixed by an assumed volume for each oxide, which the added thickness mostly repeats.", "note": "This is one small glass. Its step scatters from glass to glass by 0.6 to 1.2 V, depending on the layer, so only the mean of many is a prediction. A state's shares are as the DFT code divides it among the atoms, and another division would give other shares.", "zero_of_the_shifts": "The blank only adds HfO₂ to HfO₂, which should shift nothing, yet its vacuum step lies 0.26 ± 0.05 V from that of the stack with no layer, for an unknown cause. So the zero of these shifts is unsure by about that much, and those from the blank were mostly more negative than the measured ones.", "threshold_shift_of_all_cells_V": {"mean": -0.603, "standard_error": 0.077, "cells": 122, "mean_from_the_stack_with_no_layer": -0.338}, "r2SCAN": {"vacuum_step_hafnia_less_silica_eV": -1.104, "slab_gap_eV": 1.311, "highest_filled_state_shares": {"Si": 0.0, "O": 0.92, "Hf": 0.06, "U": 0.0, "Li": 0.01}, "lowest_empty_state_shares": {"Si": 0.0, "O": 0.11, "Hf": 0.0, "U": 0.88, "Li": 0.0}, "threshold_shift_V": -0.405, "largest_force_left_eV_per_angstrom": 0.099, "dopants": {"Li": {"effective_coordination_number": 3.24, "oxygen_bond_angstrom": 1.973, "share_of_its_oxygens_on_Si": 0.46, "share_of_its_oxygens_on_Hf": 0.62}, "U": {"effective_coordination_number": 4.92, "oxygen_bond_angstrom": 2.037, "share_of_its_oxygens_on_Si": 0.38, "share_of_its_oxygens_on_Hf": 0.52}}, "Si_O_Si_bridges": 41, "oxygens_on_one_Si": 14, "O_O_bonds": 0}, "structure_from_the_learned_potentials": {"cell_angstrom": [10.5, 10.5, 29.0], "elements": "Si O O O O O O Si O Si O O Si O Si Si O O O O O O O Si O Si Si Si O Si O O Si O Si O O O Si Si O O O O O O Si Si O O O O O O Si Si O O O O O Si Si O O O O Si O Si O Si O Hf Hf O Hf Hf Hf O O Hf Hf O O Hf Hf O Hf O O O O O O O Hf O Hf Hf O O O Hf O O O O O O Hf O O Hf O O O Hf O O O Hf O O O Hf O Hf O O O O O O O Hf Hf O Hf Hf O O O O U O Li O Li O O O O Li Li U O O U O U O O O O O", "tags": "0001010101010001011001101010100111000001011010011110001100101100101111101222212122212212112121222111122122112211111112222221122111212121122121111111111111111111111111", "positions_angstrom": [[4.192, 7.309, 6.278], [10.113, 2.678, 6.954], [5.676, 0.878, 5.156], [5.814, 3.537, 11.475], [7.445, 2.252, 6.662], [5.814, 7.225, 12.714], [2.158, 2.069, 6.433], [4.891, 8.337, 11.969], [2.629, 6.923, 6.05], [2.398, 1.565, 12.393], [1.363, 6.406, 8.379], [1.87, 6.07, 10.993], [7.486, 5.762, 8.612], [6.693, 7.176, 8.499], [5.198, 10.013, 5.975], [8.759, 0.252, 9.77], [8.448, 8.192, 6.412], [7.792, 5.214, 10.083], [8.455, 6.704, 12.233], [10.499, 6.681, 6.011], [5.989, 3.708, 5.288], [3.931, 3.403, 9.788], [1.328, 8.518, 10.251], [3.377, 1.341, 7.228], [10.408, 9.106, 12.519], [1.363, 6.176, 6.751], [1.112, 3.151, 14.847], [5.959, 2.256, 6.038], [3.396, 8.081, 12.537], [1.162, 3.162, 7.114], [6.44, 9.789, 6.996], [9.71, 4.617, 11.921], [1.042, 6.941, 9.897], [10.272, 0.096, 10.344], [8.837, 1.728, 7.259], [5.156, 6.067, 5.919], [8.263, 9.516, 8.815], [6.666, 4.734, 7.658], [5.213, 7.354, 9.116], [5.783, 3.841, 15.628], [4.788, 8.552, 5.372], [6.675, 1.486, 12.906], [4.994, 5.81, 9.811], [4.737, 2.256, 7.138], [7.742, 0.087, 11.02], [1.644, 3.34, 8.67], [6.424, 5.077, 6.064], [6.914, 10.476, 12.419], [4.005, 1.817, 12.579], [1.999, 0.039, 11.973], [4.488, 3.321, 16.522], [8.926, 6.031, 7.929], [8.643, 1.626, 8.866], [3.774, 10.405, 6.644], [5.462, 2.554, 12.74], [8.988, 5.756, 11.044], [4.245, 7.67, 7.876], [7.83, 5.786, 5.564], [4.992, 8.347, 10.334], [1.404, 4.589, 6.428], [8.024, 4.455, 20.123], [0.777, 9.679, 11.288], [8.938, 6.659, 6.418], [8.978, 0.225, 6.646], [9.077, 7.47, 14.686], [2.813, 1.052, 8.726], [9.969, 6.705, 10.172], [2.608, 2.484, 9.609], [1.941, 2.374, 11.063], [4.704, 4.484, 10.713], [7.779, 9.504, 13.373], [8.029, 9.513, 7.204], [6.433, 2.042, 18.875], [9.566, 1.566, 23.417], [4.319, 9.399, 22.316], [0.82, 7.96, 23.841], [6.067, 1.564, 23.418], [2.555, 0.028, 19.685], [9.566, 6.815, 23.416], [4.134, 6.998, 20.216], [2.568, 8.283, 22.024], [7.816, 9.402, 22.319], [2.568, 6.812, 23.413], [7.846, 10.01, 20.041], [0.814, 5.52, 23.783], [0.818, 4.149, 22.315], [9.717, 5.724, 19.663], [7.812, 5.522, 23.79], [3.273, 5.35, 16.395], [5.981, 9.409, 18.211], [7.818, 2.714, 23.843], [9.263, 1.995, 18.612], [6.068, 3.035, 22.028], [3.173, 6.726, 14.834], [7.819, 7.964, 23.844], [4.317, 7.961, 23.842], [7.816, 4.152, 22.318], [0.649, 8.784, 15.911], [5.73, 5.946, 19.738], [5.908, 0.27, 19.663], [8.038, 9.363, 16.263], [2.568, 3.032, 22.023], [4.315, 2.711, 23.842], [9.453, 5.542, 13.704], [7.813, 0.273, 23.792], [9.556, 0.313, 21.832], [9.794, 9.588, 18.199], [9.649, 4.463, 18.016], [0.82, 2.711, 23.841], [2.563, 0.308, 21.831], [2.62, 5.78, 19.55], [6.146, 4.514, 18.363], [1.131, 1.463, 19.321], [9.761, 0.358, 19.686], [7.344, 7.185, 19.585], [4.022, 1.36, 19.128], [0.796, 9.626, 20.289], [0.818, 9.399, 22.315], [9.566, 8.287, 22.028], [6.063, 0.312, 21.832], [0.814, 0.27, 23.785], [4.317, 4.15, 22.315], [2.564, 5.558, 21.83], [0.942, 6.929, 19.715], [7.218, 3.33, 16.231], [6.068, 6.812, 23.417], [6.062, 5.561, 21.83], [4.564, 3.182, 18.545], [4.325, 9.634, 20.272], [9.473, 7.086, 18.088], [4.318, 0.27, 23.787], [7.012, 6.966, 16.78], [6.068, 8.285, 22.028], [5.264, 5.406, 15.559], [9.555, 5.562, 21.831], [7.844, 3.44, 18.27], [0.682, 3.096, 18.259], [9.567, 3.036, 22.028], [2.568, 1.563, 23.415], [0.855, 8.104, 17.841], [4.317, 5.519, 23.786], [2.512, 9.167, 18.245], [1.808, 6.386, 17.342], [0.765, 4.367, 20.081], [7.826, 8.42, 17.989], [4.287, 4.324, 20.217], [3.542, 8.566, 14.542], [10.137, 3.792, 14.523], [8.705, 2.498, 15.052], [3.938, 4.996, 12.09], [5.53, 3.323, 14.131], [2.584, 3.986, 18.192], [7.547, 5.426, 14.425], [4.23, 8.338, 18.718], [8.72, 8.47, 11.959], [2.512, 6.091, 13.003], [4.217, 6.005, 18.08], [9.664, 0.722, 14.741], [9.612, 9.371, 14.687], [1.595, 2.056, 13.71], [6.563, 7.097, 14.741], [1.004, 2.576, 16.357], [2.226, 4.356, 14.784], [5.4, 8.485, 15.095], [5.436, 9.831, 12.287], [0.736, 6.555, 13.583]]}, "structure_after_r2SCAN": {"cell_angstrom": [10.5, 10.5, 29.0], "elements": "Si O O O O O O Si O Si O O Si O Si Si O O O O O O O Si O Si Si Si O Si O O Si O Si O O O Si Si O O O O O O Si Si O O O O O O Si Si O O O O O Si Si O O O O Si O Si O Si O Hf Hf O Hf Hf Hf O O Hf Hf O O Hf Hf O Hf O O O O O O O Hf O Hf Hf O O O Hf O O O O O O Hf O O Hf O O O Hf O O O Hf O O O Hf O Hf O O O O O O O Hf Hf O Hf Hf O O O O U O Li O Li O O O O Li Li U O O U O U O O O O O", "tags": "0001010101010001011001101010100111000001011010011110001100101100101111101222212122212212112121222111122122112211111112222221122111212121122121111111111111111111111111", "positions_angstrom": [[4.192, 7.309, 6.278], [10.113, 2.678, 6.954], [5.676, 0.878, 5.156], [5.837, 3.515, 11.388], [7.445, 2.252, 6.662], [5.757, 7.238, 12.654], [2.158, 2.069, 6.433], [4.872, 8.386, 11.923], [2.629, 6.923, 6.05], [2.416, 1.594, 12.358], [1.363, 6.406, 8.379], [1.906, 6.117, 10.961], [7.486, 5.762, 8.612], [6.693, 7.176, 8.499], [5.198, 10.013, 5.975], [8.772, 0.258, 9.755], [8.448, 8.192, 6.412], [7.788, 5.24, 10.089], [8.461, 6.767, 12.216], [10.499, 6.681, 6.011], [5.989, 3.708, 5.288], [3.948, 3.398, 9.727], [1.337, 8.546, 10.211], [3.377, 1.341, 7.228], [10.404, 9.157, 12.462], [1.363, 6.176, 6.751], [1.128, 3.216, 14.767], [5.959, 2.256, 6.038], [3.366, 8.154, 12.479], [1.162, 3.162, 7.114], [6.44, 9.789, 6.996], [9.69, 4.652, 11.922], [1.042, 6.973, 9.875], [10.297, 0.12, 10.284], [8.837, 1.728, 7.259], [5.156, 6.067, 5.919], [8.263, 9.516, 8.815], [6.666, 4.734, 7.658], [5.213, 7.354, 9.116], [5.799, 3.96, 15.493], [4.788, 8.552, 5.372], [6.69, 1.502, 12.895], [4.986, 5.82, 9.802], [4.737, 2.256, 7.138], [7.776, 0.09, 11.02], [1.644, 3.34, 8.67], [6.424, 5.077, 6.064], [6.915, 10.492, 12.396], [4.026, 1.82, 12.54], [2.013, 0.073, 11.925], [4.501, 3.455, 16.39], [8.926, 6.031, 7.929], [8.643, 1.626, 8.866], [3.774, 10.405, 6.644], [5.477, 2.568, 12.674], [8.982, 5.792, 11.04], [4.245, 7.67, 7.876], [7.83, 5.786, 5.564], [4.977, 8.382, 10.297], [1.404, 4.589, 6.428], [8.057, 4.532, 19.966], [0.794, 9.714, 11.239], [8.938, 6.659, 6.418], [8.978, 0.225, 6.646], [9.13, 7.522, 14.683], [2.813, 1.052, 8.726], [9.977, 6.733, 10.171], [2.618, 2.488, 9.591], [1.955, 2.418, 11.047], [4.71, 4.47, 10.667], [7.748, 9.474, 13.335], [8.029, 9.513, 7.204], [6.453, 2.168, 18.723], [9.586, 1.709, 23.238], [4.338, 9.542, 22.137], [0.84, 8.103, 23.661], [6.087, 1.707, 23.238], [2.584, 0.18, 19.519], [9.586, 6.958, 23.236], [4.163, 7.151, 20.045], [2.588, 8.426, 21.844], [7.836, 9.545, 22.14], [2.588, 6.955, 23.234], [7.871, 10.131, 19.862], [0.834, 5.663, 23.603], [0.837, 4.292, 22.135], [9.684, 5.889, 19.493], [7.832, 5.665, 23.61], [3.288, 5.449, 16.31], [6.017, 9.486, 18.09], [7.838, 2.857, 23.664], [9.299, 2.127, 18.444], [6.088, 3.178, 21.848], [3.148, 6.823, 14.737], [7.838, 8.107, 23.664], [4.337, 8.104, 23.662], [7.836, 4.295, 22.138], [0.728, 8.923, 15.771], [5.756, 6.087, 19.571], [5.924, 0.398, 19.505], [7.973, 9.447, 16.112], [2.587, 3.175, 21.843], [4.335, 2.854, 23.662], [9.47, 5.609, 13.69], [7.832, 0.416, 23.612], [9.575, 0.456, 21.653], [9.794, 9.744, 18.001], [9.656, 4.617, 17.858], [0.84, 2.854, 23.662], [2.583, 0.451, 21.652], [2.63, 5.93, 19.411], [6.176, 4.644, 18.21], [1.144, 1.618, 19.221], [9.794, 0.501, 19.518], [7.512, 7.224, 19.494], [4.06, 1.486, 18.962], [0.817, 9.742, 20.082], [0.838, 9.542, 22.136], [9.586, 8.43, 21.849], [6.082, 0.455, 21.652], [0.834, 0.413, 23.605], [4.337, 4.293, 22.135], [2.584, 5.701, 21.651], [0.935, 7.073, 19.567], [7.224, 3.43, 16.091], [6.088, 6.955, 23.237], [6.081, 5.704, 21.65], [4.599, 3.31, 18.405], [4.341, 9.772, 20.097], [9.512, 7.24, 17.877], [4.338, 0.412, 23.608], [6.952, 7.094, 16.733], [6.088, 8.428, 21.849], [5.264, 5.526, 15.406], [9.575, 5.705, 21.651], [7.868, 3.557, 18.119], [0.692, 3.248, 18.156], [9.587, 3.18, 21.849], [2.587, 1.706, 23.235], [0.904, 8.265, 17.736], [4.337, 5.662, 23.607], [2.566, 9.327, 18.066], [1.837, 6.543, 17.222], [0.772, 4.526, 19.921], [7.87, 8.544, 17.888], [4.313, 4.478, 20.046], [3.481, 8.67, 14.493], [10.142, 3.839, 14.466], [8.668, 2.542, 14.88], [3.914, 4.919, 12.046], [5.544, 3.415, 14.013], [2.605, 4.134, 18.046], [7.552, 5.532, 14.378], [4.255, 8.482, 18.542], [8.72, 8.525, 11.86], [2.558, 6.143, 12.938], [4.248, 6.13, 17.927], [9.616, 0.79, 14.61], [9.626, 9.44, 14.617], [1.616, 2.088, 13.671], [6.587, 7.217, 14.668], [1.059, 2.667, 16.28], [2.224, 4.443, 14.658], [5.353, 8.539, 14.997], [5.434, 9.87, 12.241], [0.756, 6.584, 13.456]]}, "run_times": ["melt and quench of 2 cells with the learned potential PET-MAD, 64 runs (166 atoms): 2,204 to 5,526 s each on 4 vCPUs (AMD EPYC, Intel Xeon).", "r²SCAN relaxation, 127 runs (166 atoms): 460 to 5,782 s each on 16 vCPUs (AMD EPYC, Intel Xeon).", "HSE06 single point, 4 runs (166 atoms): 668 to 1,312 s each on 16 vCPUs (AMD EPYC, Intel Xeon)."]}